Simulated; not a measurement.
{"formula": "Au3SnSb2", "space_group": "I4/mmm", "property": "surface energy and work function", "of": {"face": "(1 1 0)", "termination": "Au3SnSb2, with Au3SnSb2 at 2.84 Å beneath it as cut"}, "method": {"name": "r²SCAN on a slab", "program": "dft", "known_error": "In our r²SCAN tests, work functions were 0.2 eV too low on average and up to 0.7 (37 faces of 16 crystals), and five elements' mean surface energies within 21% of measurement; compounds' are untested."}, "notes": ["The surface stress is rough: in our test on one face of a metal, it went from 0.8 to 1.9 N/m with the mesh and the thickness.", "The cut breaks 8.1 Au–Sb (2.84 Å) and 4.1 Au–Sn (2.84 Å) bonds per nm², for the two new faces together.", "The slab is bare and stoichiometric. A learned potential (PET-OMat) chose its cut and starting positions, from which r²SCAN relaxed it. A reconstruction may have been missed, and no other thickness was tried.", "The values leave out spin–orbit coupling."], "values": {"surface_energy_J_per_m2": 0.48, "work_function_eV": 4.48, "tensile_surface_stress_averaged_over_directions_N_per_m": 1.0, "outer_atoms_move_out_from_slab_middle_A": {"Au": -0.01, "Sn": -0.09, "Sb": -0.07}}, "structure": {"cell": {"a": 4.01, "c": 17.399}, "sites": [["Au", "2a", 0, 0, 0], ["Au", "4e", 0, 0, 0.3307], ["Sn", "2b", 0, 0, 0.5], ["Sb", "4e", 0, 0, 0.1577]], "relaxed_in": "r²SCAN", "starting_structure": "a calculated one from the Alexandria database", "slab": {"atoms": 30, "thickness_A": 14.2, "surface_cell": {"a": 5.67, "b": 9.15, "gamma": 108.1}}}, "ground_state": {"method": "r²SCAN", "program": "dft", "energy_above_hull_meV_per_atom": 18, "magnetic_order": "none"}, "run_times": {"this_property": ["The learned potential PET-OMat, first guess at the structure, which DFT may not use (6 atoms): 12 s on 4 vCPUs (AMD EPYC).", "The learned potential PET-OMat, screening and relaxations of candidate slabs, 3 runs (at most 112 atoms): from 22 s (1 face) to 4.9 min (13 faces) on 16 vCPUs, summing to 6.2 min.", "r²SCAN relaxation in a fixed cell (12 atoms, 81 k-points, cell with vacuum, 4 steps): 28 s on 4 vCPUs (Intel Xeon 6975P-C).", "r²SCAN relaxation in a fixed cell, 4 runs (cell with vacuum): from 23 s (30 atoms, 28 k-points, 5 steps) to 4.2 min (48 atoms, 20 k-points, 6 steps) on 16 vCPUs, summing to 6.8 min.", "r²SCAN single point, 4 runs: from 38 s (12 atoms, 196 k-points, cell with vacuum) to 1.9 min (6 atoms, 1,568 k-points) on 4 vCPUs, summing to 4.7 min.", "r²SCAN single point, 6 runs: from 27 s (12 atoms, 714 k-points) to 2.9 min (48 atoms, 42 k-points, cell with vacuum) on 16 vCPUs, summing to 10 min.", "Together these used 6.5 vCPU-hours.", "These runs were for 5 cuts of its faces together."]}}